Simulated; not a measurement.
{"formula": "PbY2I2", "space_group": "P-3m1", "property": "spin–orbit splittings at the band edges", "method": {"name": "r²SCAN with spin–orbit coupling", "program": "dft", "known_error": "In our tests on 11 semiconductors with no atom heavier than tellurium, r²SCAN's split-off energies were typically 5% under the measured ones (in Carrier and Wei, arXiv:cond-mat/0403409), while its gaps are usually too narrow, and its spin splittings have had only one test against measurement (Sakano et al., arXiv:1205.3005)."}, "notes": ["The bands, and so the gap, were made self-consistent with spin–orbit coupling, with no atom moved.", "The remaining notes are on the crystal's structure and ground state.", "Without spin–orbit coupling, the gap in r²SCAN+rVV10 of a compound of Pb, Bi or Po can be far wider than the real one, as it is in PbTe and Bi₂Te₃.", "With spin–orbit coupling a gap in r²SCAN+rVV10 is usually too narrow, so it needn't be nearer the real one than the gap without."], "structure": {"cell": {"a": 4.39, "c": 10.664}, "sites": [["Pb", "1a", 0, 0, 0], ["Y", "2d", "1/3", "2/3", 0.1589], ["I", "2d", "1/3", "2/3", 0.6613]], "relaxed_in": "r²SCAN+rVV10", "starting_structure": "a calculated one from the Alexandria database"}, "values": {"r²SCAN_gap_without_the_coupling_eV": 0.2, "r²SCAN_gap_with_the_coupling_eV": 0.0}, "ground_state": {"method": "r²SCAN+rVV10", "program": "dft", "energy_above_hull_meV_per_atom": 0, "magnetic_order": "none"}, "notes_on_the_results": {"notes": ["With the coupling any gap is under 0.05 eV in this functional, so there are no band edges to tell of.", "The remaining notes are on the crystal's structure and ground state.", "Spin–orbit coupling takes the ground state's density of states at the Fermi level from 0.00 to 0.09 per eV per atom."]}, "run_times": {"this_property": ["r²SCAN single point, 2 runs (5 atoms): 8 s (81 k-points) and 13 s (243 k-points) on 4 vCPUs (Intel Xeon).", "r²SCAN single point with band energies, 2 runs (5 atoms, 144 k-points): 9 s (bands at 8 k-points) and 16 s (bands at 70 k-points) on 4 vCPUs (Intel Xeon).", "r²SCAN+SOC single point with band energies (5 atoms, 72 k-points, with a search for the band edges over many further k-points): 9 s on 16 vCPUs (Intel Xeon).", "Together these used 5.5 vCPU-minutes."]}}